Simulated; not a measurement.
{"formula": "Sn2SbSe", "space_group": "P4/mmm", "property": "plasma frequency and Fermi velocity", "method": {"name": "r²SCAN+rVV10", "program": "The DFT code and BoltzTraP2 26.3.1", "known_error": "In our tests on 28 metals, its plasma frequencies missed the measured ones by 13% in the median and were mostly too high, most of all in the magnets Fe and FeSn, at 1.7 and 2.6 times the measured."}, "notes": ["BoltzTraP2 interpolated the bands from 432 irreducible k-points. The sums over the Fermi surface are at 300 K, without spin–orbit coupling. The plasma frequency is Drude's, unscreened. All electrons are taken to have one mean free path λ, which isn't calculated. Correlations that make electrons heavier are left out."], "values": {"plasma_frequency_eV": 5.29, "rms_fermi_velocity_1e5_m_per_s": 8.09, "resistivity_times_mean_free_path_1e-16_ohm_m2": 16.5, "lowest_plasma_frequency_eV": 5.12, "highest_plasma_frequency_eV": 5.61, "resistivity_times_mean_free_path_along_best_axis_1e-16_ohm_m2": 16.2, "resistivity_times_mean_free_path_along_worst_axis_1e-16_ohm_m2": 17.1}, "structure": {"cell": {"a": 4.25, "c": 6.096}, "sites": [["Sn", "1a", 0, 0, 0], ["Sn", "1d", 0.5, 0.5, 0.5], ["Sb", "1b", 0, 0, 0.5], ["Se", "1c", 0.5, 0.5, 0]], "relaxed_in": "r²SCAN+rVV10", "starting_structure": "a calculated one from the Open Quantum Materials Database"}, "ground_state": {"method": "r²SCAN+rVV10", "program": "dft", "energy_above_hull_meV_per_atom": 46, "magnetic_order": "none"}, "notes_on_the_results": {"notes": ["The plasma frequency is 5.12 eV in the ab plane and 5.61 along c, with a root mean square of 5.29. On their own k-mesh, these sums have 0.45 states per eV and atom at the Fermi level.", "The resistivity times λ is 16.2 × 10⁻¹⁶ Ω m² in the ab plane and 17.1 along c, with a harmonic mean of 16.5."]}, "run_times": {"this_property": ["r²SCAN+rVV10 single point with band energies, 4 runs (4 atoms, 392 k-points): from 12 s (bands at 75 k-points) to 20 s (bands at 320 k-points) on 4 vCPUs (Intel Xeon), summing to 66 s.", "r²SCAN+rVV10 single point with band energies (4 atoms, 392 k-points, bands at 432 k-points): 8 s on 16 vCPUs (Intel Xeon).", "BoltzTraP2, band interpolation and Boltzmann transport, 3 runs (4 atoms): from 9 s (3 bands, 75 irreducible k-points) to 12 s (4 bands, 432 irreducible k-points) on 4 vCPUs (AMD EPYC), summing to 33 s.", "Together these used 8.7 vCPU-minutes."]}}